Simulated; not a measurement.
{"formula": "Nb2O5", "space_group": "C2/m", "property": "point defect", "of": {"defect": "Hf on Nb's site"}, "method": {"name": "HSE06 supercell at one k-point, with the atoms relaxed from where r²SCAN left them after a search in PBEsol, and corrected for its size, with r²SCAN's changes of energy in a larger supercell of 140 atoms", "program": "VASP 6.6.1, with our DFT code for the band gap and the permittivities, and pydefect 0.10.1 for the correction", "known_error": "Only two deep acceptors' levels were checked, which were 0.06 and 0.13 eV deeper than measured; those tests had no larger supercell and no relaxation in the hybrid."}, "notes": ["Charges from +3 to −1 were calculated, in a supercell of 63 atoms whose images lie 9.5 Å apart. There, at one mean-value k-point, away from Γ, VASP relaxed 41 defect structures with PBEsol, and then, with r²SCAN, the best at each charge that the defect held. A relaxation stops, often at its first step in the second functional, once it is predicted to gain under 4 meV more in the first or 8 meV in the second, and that gain is counted. One that runs out of steps may have up to 50 meV left. The size correction (after Kumagai and Oba) uses a static permittivity of 12 to 27 by axis.", "Where Hf has a partly filled d or f shell, its levels are less sure, since its starting structures and spins are r²SCAN's, and a hybrid too can misplace such a shell.", "Only the nearest neighbours are listed, so longer bonds may be left out.", "In such a compound of Nb, HSE06's gap may be too wide as well as too narrow, and the levels' depths err with it.", "The remaining notes are on the crystal's structure and ground state.", "The gap in r²SCAN is typically 20 to 30% too narrow, by our tests."], "caution": "Some of these results are doubtful; see the notes after them.", "values": {"host_band_gap_eV": 3.81, "stable_charges": [2, -1], "transition_levels": [{"charges": "+2/-1", "above_valence_band_eV": 1.6, "below_conduction_band_eV": 2.21}]}, "structure": {"cell": {"a": 12.895, "b": 3.824, "c": 3.983, "beta": 90.7}, "sites": [["Nb", "4i", 0.1463, 0, 0.0664], ["O", "2a", 0, 0, 0], ["O", "4i", 0.1487, 0, 0.512], ["O", "4i", 0.3152, 0, 0.996]], "relaxed_in": "r²SCAN", "starting_structure": "a calculated one from the Materials Project"}, "ground_state": {"method": "r²SCAN", "program": "our DFT code", "energy_above_hull_meV_per_atom": 8, "magnetic_order": "none"}, "notes_on_the_results": {"notes": ["VASP then relaxed the perfect cell and five of the defect's structures in HSE06, on the same lattice. The perfect cell's atoms moved by up to 0.03 Å, which gained 0.10 eV, and the defect's structures were given the same moves beforehand. The valence-band top is the perfect cell's highest level, moved by r²SCAN's step from its k-point to the true top. The gap of 3.81 eV is HSE06's by our DFT code on r²SCAN's structure, plus the 0.09 eV by which relaxing widened it at the cell's k-point.", "With r²SCAN, VASP also relaxed the states that are stable or nearly so in a larger supercell, of 140 atoms whose images lie 12.9 Å apart, and corrected them likewise. That changed their energies by −0.06 eV at +2, +0.05 eV at +1, +0.06 eV at 0 and +0.04 eV at −1. HSE06 wasn't run in that cell, and its energies at those charges are given the same changes.", "As the Fermi level rises through the gap, the defect's charge goes from +2 to −1. (+2/−1) lies 1.60 eV above the valence-band top and 2.21 eV below the conduction-band bottom. It takes more than one electron at once (negative U), and there the charge +1 lies 0.12 eV higher and 0 lies 0.39 eV higher.", "Counting from the valence-band top, the study from r²SCAN's energies, in HSE06's gap of 3.72 eV on r²SCAN's structure, has (+2/−1) at 1.51 eV.", "At a charge of −1, it has 6 O at 1.91 to 2.25 Å, where Nb had 6 O at 1.76 to 2.22 Å. At a charge of +2, with one unpaired electron and 93% of the atoms' spin on two O, it has 6 O at 1.93 to 2.30 Å, where Nb had 5 O at 1.76 to 2.19 Å, and lies 0.3 Å off the site, and 2 O atoms have moved 0.9 to 1.0 Å off their sites.", "At a charge of +3 it can rearrange, but the best such structure that was found misses being stable by 0.26 eV where it comes nearest: it has 4 O at 1.89 to 2.04 Å, where Nb had 4 O at 1.76 to 1.99 Å (of which 1 O is now 2.45 Å away), and lies 0.3 Å off the site, and one O atom has moved 1.9 Å off its site.", "The defect's own relaxation in HSE06 gained 0.14 eV at +3, 0.13 eV at +2, 0.06 eV at +1, 0.08 eV at 0 and 0.02 eV at −1.", "The following capture's numbers are only for information, and aren't settled, since one of its two states isn't counted as stable. At a charge of 0 the defect can capture an electron from the conduction-band bottom, which frees 2.60 eV. The atoms then move, by 3.5 amu^½ Å in mass-weighted distance, and give 1.55 eV to phonons, so the emission peaks at 1.06 eV. Of that relaxation, 0.36 eV is the correction for the cell's size, mostly for the ions' polarisation beyond it. The motion and its forces are only those within the cell. By the forces that set off that motion, the phonons' mean energy is 53 meV, and so the Huang–Rhys factor is 29. That makes the band 0.68 eV wide at half its height in the cold, and 0.77 eV at 300 K. The two states' parabolas cross 0.18 eV up, which is the classical barrier to capture without light. Any error in HSE06's gap passes into these energies. This capture is at the level (0/−1), 1.21 eV above the valence-band top and 2.60 eV below the conduction-band bottom. That isn't among the levels above, since the state at a charge of 0 misses being stable by 0.39 eV where it comes nearest. In that state, with one unpaired electron and 78% of the atoms' spin on one O, it has 6 O at 1.96 to 2.18 Å, where Nb had 5 O at 1.76 to 2.19 Å.", "The remaining notes are on the crystal's structure and ground state.", "The crystal lies 8 meV per atom above another structure of this formula, a measured one (COD 1528678) in space group C2/c."]}, "run_times": {"this_property": ["Our DFT code, r²SCAN single point (7 atoms, 100 k-points): 2 s on 4 vCPUs (AMD EPYC 9R45).", "Our DFT code, HSE06 single point with band energies (7 atoms, 100 k-points, bands at 3 k-points): 19 s on 16 vCPUs (AMD EPYC).", "Our DFT code, r²SCAN single point with band energies (7 atoms, 192 k-points, bands at 4 k-points): 5 s on 4 vCPUs (Intel Xeon Platinum 8488C).", "Our DFT code, r²SCAN DFPT Γ-point phonons, permittivity and Born charges with their ground state (7 atoms, 100 k-points, further k-points of its own for the field's response): 43 s on 4 vCPUs (Intel Xeon 6975P-C).", "pydefect, finite-size charge corrections, 51 runs: 2 to 3 s each on 4 vCPUs, summing to 1.8 min.", "Its runs, timed or not, include those on the perfect crystal, and the semilocal search for the defect's structures."]}}